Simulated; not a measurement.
{"formula": "Y2MgS4", "space_group": "Fd-3m", "property": "point defect", "of": {"defect": "S vacancy"}, "method": {"name": "DD-RSH-CAM supercell at one k-point, with the atoms held where r²SCAN left them after a search in PBEsol, and corrected for its size", "program": "VASP 6.6.1, with our DFT code for the band gap and the permittivities, and pydefect 0.10.1 for the correction", "known_error": "Seven anion vacancies' levels were 0.2 eV from measured ones on average."}, "notes": ["Charges from +2 to 0 were calculated, in a supercell of 56 atoms whose images lie 11.1 Å apart. There, at one mean-value k-point, away from Γ, VASP relaxed seven defect structures with PBEsol, and then, with r²SCAN, the best at each charge that the defect held. A relaxation stops, often at its first step in the second functional, once it is predicted to gain under 4 meV more in the first or 8 meV in the second, and that gain is counted. One that runs out of steps may have up to 50 meV left. The size correction (after Kumagai and Oba) uses a static permittivity of 11.8.", "Only the nearest neighbours are listed, so longer bonds may be left out.", "The remaining notes are on the crystal's structure and ground state.", "The gap in r²SCAN is typically 20 to 30% too narrow, by our tests."], "caution": "Some of these results are doubtful; see the notes after them.", "structure": {"origin_choice": 2, "cell": {"a": 11.141}, "sites": [["Y", "16c", 0, 0, 0], ["Mg", "8b", 0.375, 0.375, 0.375], ["S", "32e", 0.2456, 0.2456, 0.2456]], "relaxed_in": "r²SCAN", "starting_structure": "a calculated one from the Materials Project"}, "values": {"host_band_gap_eV": 3.45, "stable_charges": [2, 1, 0], "further_charges_may_be_stable": true, "transition_levels": [{"charges": "+2/+1", "above_valence_band_eV": 2.71, "below_conduction_band_eV": 0.75}, {"charges": "+1/0", "above_valence_band_eV": 3.18, "below_conduction_band_eV": 0.27}]}, "ground_state": {"method": "r²SCAN", "program": "our DFT code", "energy_above_hull_meV_per_atom": 11, "magnetic_order": "none"}, "notes_on_the_results": {"notes": ["VASP then ran DD-RSH-CAM on three of the defect's structures and on the perfect cell, with the atoms held. Those are the states that were stable in r²SCAN or might become so, and the hybrid hasn't tested any other charge. The valence-band top is the perfect cell's highest level, moved by r²SCAN's step from its k-point to the true top, and the gap of 3.5 eV is DD-RSH-CAM's by our DFT code. DD-RSH-CAM's share of exact exchange falls from 100% at short range to 20% at long range, which is the inverse of the crystal's electronic permittivity, and is half way between at 0.4 Å.", "As the Fermi level rises through the gap, the defect's charge goes from +2 to +1, then 0. (+2/+1) lies 2.71 eV above the valence-band top and 0.75 eV below the conduction-band bottom. (+1/0) lies 3.18 eV above the valence-band top and 0.27 eV below the conduction-band bottom. No negative state was found to be stable in the gap.", "Counting from the valence-band top, the study from r²SCAN's energies, in HSE06's gap of 2.8 eV, has (+2/+1) at 2.20 eV; (+1/0) at 2.72 eV. That puts (+2/+1) 0.58 eV and (+1/0) 0.06 eV below HSE06's conduction-band bottom.", "At a charge of +2, one Mg atom nearby moves 1.3 Å away from the site, and then has 3 S at 2.42 Å. At a charge of +1, with one unpaired electron and 87% of the atoms' spin on three Y, one Mg atom nearby moves 1.0 Å away from the site, and then has 3 S at 2.40 Å. At a charge of 0, its nearest Mg (at first 2.50 Å away) moves about 0.4 Å inwards, and its 3 nearest Y (at first 2.74 Å away) move by under 0.05 Å on average.", "No run was made at a negative charge, since the search stops where PBEsol shows no level of the defect's own for more electrons, so such a state isn't ruled out."]}, "run_times": {"this_property": ["Our DFT code, r²SCAN DFPT permittivity and Born charges with their ground state (14 atoms, 4×4×4 k-mesh, further k-points of its own for the field's response): 12 s on 16 vCPUs (AMD EPYC).", "Our DFT code, RPA@r²SCAN dielectric matrix at one q-point with its ground state (14 atoms, 1 k-point, 1,442 empty bands, 150 eV screening cutoff): 22 s on 16 vCPUs (Intel Xeon).", "Our DFT code, DD-RSH-CAM single point (14 atoms, 3×3×3 k-mesh): 25 s on 16 vCPUs (Intel Xeon).", "Our DFT code, r²SCAN single point (14 atoms, 3×3×3 k-mesh): 5 s on 4 vCPUs (Intel Xeon).", "Our DFT code, HSE06 single point (14 atoms, 3×3×3 k-mesh): 12 s on 16 vCPUs (AMD EPYC).", "Our DFT code, r²SCAN single point with band energies (14 atoms, 4×4×4 k-mesh, bands at 4 k-points): 7 s on 4 vCPUs (Intel Xeon).", "Our DFT code, r²SCAN DFPT Γ-point phonons, permittivity and Born charges with their ground state (14 atoms, 4×4×4 k-mesh, further k-points of its own for the field's response): 35 s on 16 vCPUs (AMD EPYC).", "pydefect, finite-size charge corrections, 8 runs: 2 to 4 s each on 4 vCPUs (AMD EPYC), summing to 20 s.", "Its runs, timed or not, include those on the perfect crystal, and the semilocal search for the defect's structures."]}}